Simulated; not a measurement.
{"formula": "BaZnSn3", "space_group": "I4mm", "property": "orbital make-up of the electronic states", "method": {"name": "r²SCAN, with Löwdin's projections of the states", "program": "our DFT code", "known_error": "In our tests on 61 crystals, our DFT code and VASP agreed within 0.05 eV on a centre and 1 point on a share nine times in ten, but another choice of orbitals often changes a share by 10 to 60% of itself, and typically moves a centre by 0.1 eV, or by 0.3 for an early metal's d and 0.7 for a metal's p."}, "notes": ["Our DFT code projects the states on free atoms' orbitals, made orthogonal by Löwdin's method, and our own script averages over energy, so counts and shares are approximate.", "A shell's centre is the mean energy of the middle 80% of its filled states, over all its element's atoms, and its marks are the means around their 10% and 90% points. Its count includes its share of the bonds, so a formally empty shell has one too.", "In our tests against measurement (in arXiv:1505.05245 and arXiv:2007.11150), r²SCAN put the d states of Zn and Cd 1.6 to 3.2 eV too high.", "Energies are from the Fermi level, and states are counted down to −17 eV. A shell may have gaps between its marks, so its centre is a mean and needn't be a level. Weight in a distant band can pull a mark far out, and the centre too.", "Densities of states are of both spins, and are converged to about 5%, except beside narrow peaks and in dips. Those at the Fermi level are averaged over about 0.1 eV, so beside a steep edge they take in its tail.", "The rest of the states lies in shells that aren't named, such as most elements' outer s, or in no orbital, as between the atoms. Most metals' empty p shells aren't projected on, so their neighbours' counts and shares take in part of that weight.", "The empty d shell of Ba is projected on for the shares, and not for the counts.", "The d shell of Ba is wide enough to take in part of the neighbours' states, so its weight at the Fermi level can be too high.", "These states are calculated without spin–orbit coupling, which would split Ba 5p and Sn 5p.", "The remaining notes are on the crystal's structure and ground state.", "r²SCAN puts grey tin, the reference for Sn, about 0.1 eV per atom too far below white tin, the metal (against the real difference in Mehl et al., arXiv:2010.07168). So a metal's formation energy can be about 0.1 eV too high for each Sn atom, as our fit to measured intermetallics also finds, with a wide scatter. That changes its energy above the hull only where elemental Sn is a competing phase."], "structure": {"cell": {"a": 5.164, "c": 10.76}, "sites": [["Ba", "2a", 0, 0, 0], ["Zn", "2a", 0, 0, 0.3568], ["Sn", "2a", 0, 0, 0.6068], ["Sn", "4b", 0, 0.5, 0.2518]], "relaxed_in": "r²SCAN", "starting_structure": "a calculated one from the Alexandria database"}, "values": {"filled_shells": {"Ba 5p": {"electrons_per_atom": 6.0, "centre_eV": -14.43, "lower_mark_eV": -14.5, "upper_mark_eV": -14.2}, "Zn 3d": {"electrons_per_atom": 10.0, "centre_eV": -7.78, "lower_mark_eV": -8.1, "upper_mark_eV": -7.4}, "Sn 5s": {"electrons_per_atom": 1.6, "centre_eV": -7.31, "lower_mark_eV": -9.9, "upper_mark_eV": -2.6}, "Sn 5p": {"electrons_per_atom": 3.1, "centre_eV": -2.94, "lower_mark_eV": -7.6, "upper_mark_eV": -0.7}}, "states_at_the_fermi_level_per_eV_per_atom": 0.35, "mean_states_per_eV_per_atom_in_ranges_from_the_fermi_level": {"−1.5 to 0 eV": 0.37, "−0.3 to 0 eV": 0.33, "0 to 0.3 eV": 0.33, "0 to 1.5 eV": 0.5}, "shares_at_the_fermi_level_percent": {"Sn 5p": 63, "Ba 5d": 15, "Sn 5s": 10, "Zn 3d": 1, "the rest": 11}, "states_at_the_fermi_level_per_eV_per_atom_of_its_element": {"Ba 5d": 0.27, "Zn 3d": 0.011, "Sn 5s": 0.058, "Sn 5p": 0.37}}, "ground_state": {"method": "r²SCAN", "program": "our DFT code", "energy_above_hull_meV_per_atom": 43, "magnetic_order": "none"}, "notes_on_the_results": {"notes": ["Within 1.5 eV of the Fermi level the density of states, per eV and atom and averaged over about 0.1 eV, is highest (0.82) at +1.45 eV. Within 1.5 eV of the Fermi level it is lowest (0.31) at −0.25 eV."]}, "run_times": {"this_property": ["Our DFT code, r²SCAN single point with density of states, 2 runs (5 atoms, 8×8×8 k-mesh, 14×14×14 k-mesh for the density of states): 55 to 59 s each on 4 vCPUs (AMD EPYC).", "Of these, the runs added for the analysis of the shells (methods run: r²SCAN) used 3.9 vCPU-minutes.", "Of these, the runs added for the analysis of the Fermi level (methods run: r²SCAN) used 3.7 vCPU-minutes.", "A calculation may also rest on runs that weren't added for it."]}}